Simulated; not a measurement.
{"formula": "CdSn2As2", "space_group": "R-3m", "property": "surface energy and work function", "of": {"face": "(0 0 0 1)", "termination": "Sn, with As at 1.46 Å beneath it as cut"}, "method": {"name": "r²SCAN+rVV10 on a slab", "program": "dft", "known_error": "In our r²SCAN tests, work functions were 0.2 eV too low on average and up to 0.7 (37 faces of 16 crystals), and five elements' mean surface energies within 21% of measurement; compounds' are untested."}, "notes": ["The surface stress is rough: in our test on one face of a metal, it went from 0.8 to 1.9 N/m with the mesh and the thickness.", "The cut breaks 21.3 Sn–Sn (3.23 Å) bonds per nm², for the two new faces together.", "The slab is bare and stoichiometric. A learned potential (PET-OMat) chose its cut and starting positions, from which r²SCAN+rVV10 relaxed it. A reconstruction may have been missed, and no other thickness was tried.", "The values leave out spin–orbit coupling."], "structure": {"cell": {"a": 4.035, "c": 25.78}, "sites": [["Cd", "3a", 0, 0, 0], ["Sn", "6c", 0, 0, 0.2102], ["As", "6c", 0, 0, 0.3999]], "relaxed_in": "r²SCAN+rVV10", "starting_structure": "a calculated one from the Alexandria database", "slab": {"atoms": 10, "thickness_A": 17.2, "surface_cell": {"a": 4.04, "b": 4.04, "gamma": 120.0}}}, "values": {"surface_energy_J_per_m2": 0.51, "work_function_eV": 4.48, "tensile_surface_stress_averaged_over_directions_N_per_m": 1.2, "outer_atoms_move_out_from_slab_middle_A": {"Sn": 0.05}}, "ground_state": {"method": "r²SCAN+rVV10", "program": "dft", "energy_above_hull_meV_per_atom": 40, "magnetic_order": "none"}, "run_times": {"this_property": ["The learned potential PET-OMat, first guess at the structure, which DFT may not use (5 atoms): 9 s on 4 vCPUs (Intel Xeon).", "The learned potential PET-OMat, screening and relaxations of candidate slabs, 3 runs (at most 112 atoms): from 48 s (1 face) to 3.0 min (14 faces) on 16 vCPUs, summing to 5.2 min.", "r²SCAN+rVV10 relaxation in a fixed cell (10 atoms, 81 k-points, cell with vacuum, 5 steps): 13 s on 4 vCPUs (AMD EPYC 9R45).", "r²SCAN+rVV10 relaxation in a fixed cell, 3 runs (cell with vacuum, 7 steps): from 55 s (25 atoms, 45 k-points) to 2.5 min (50 atoms, 25 k-points) on 16 vCPUs (AMD EPYC), summing to 5.5 min.", "r²SCAN+rVV10 single point, 3 runs: from 11 s (10 atoms, 196 k-points, cell with vacuum) to 95 s (5 atoms, 1,960 k-points) on 4 vCPUs, summing to 2.4 min.", "r²SCAN+rVV10 single point, 5 runs: from 20 s (5 atoms, 1,862 k-points) to 2.7 min (50 atoms, 49 k-points, cell with vacuum) on 16 vCPUs (AMD EPYC), summing to 6.2 min.", "Together these used 4.7 vCPU-hours.", "These runs were for 4 cuts of its faces together."]}}